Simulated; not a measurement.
{"title": "On HfF₄(100), one Hf atom takes 3 Cl in exchange for the surface's halide", "sort": "ligand exchange", "process": "A model of a step in thermal atomic layer etching. Materials and reagents are varied systematically, so this pair needn't be a known or workable etch.", "surface": "HfF₄(100). The reacting atom is one of the top Hf atoms, chosen for its low coordination. It starts with 6 F as neighbours, of which 1 F is terminal.", "notation": "Each energy is that of its equation's right side less the left, so it's negative where energy is released. What isn't in square brackets is a gas.", "series": [{"series": "On fluorides and fluorinated surfaces, a metal atom takes 3 Cl in exchange for the surface's halide", "what_changes": "the surface", "here": "HfF₄(100)"}, {"series": "On surfaces of HfF₄, a metal atom takes 3 Cl in exchange for the surface's halide", "what_changes": "the face or the site", "here": "HfF₄(100)"}, {"series": "On HfF₄(100), one Hf atom takes 3 of an anionic ligand in exchange for the surface's halide", "what_changes": "the ligand", "here": "Cl"}, {"series": "On HfF₄(100), one Hf atom takes one Cl after another", "what_changes": "their number", "here": 3}], "method": {"slab": "The slab was cut from the crystal, at r²SCAN+rVV10's lattice, as a stoichiometric and nonpolar one whose ending the learned potential PET-MAD chose. Both its sides were relaxed in r²SCAN+rVV10 before its lowest atoms were held. For this record DFT relaxed all but the 54 held atoms of the slab's 160 (Hf₃₂F₁₂₈), in a periodic cell of 12.51 by 12.51 Å at 104° (1.52 nm²) that is 32.5 Å high.", "dft": "Plane-wave PAW DFT in our DFT code, with a cutoff of 570 eV (around which the plane waves fade out), the Γ point alone, Gaussian smearing of 0.02 eV and a dipole correction. Each gas is one molecule in a box, at the same cutoff. Structures were converged on r²SCAN+rVV10's own forces, to 0.03 eV/Å unless a doubt says otherwise, by our optimiser, in which a learned potential only chooses the next point. Each energy is then a single point with a search for lower electronic states, magnetic ones included. The values in HSE06-D3(BJ), rev-vdW-DF2, RPBE and ωB97M-V are such single points on r²SCAN+rVV10's structures, and not those methods' own minima or saddles. RPBE has no dispersion term, so can put a state that dispersion binds, as it does a large adsorbed molecule, far too high.", "search": "Each changed surface was searched with the potential PET-MAD-S 1.6, learned from r²SCAN without spin, with D3(BJ) added, in 432 to 624 relaxations from random starts, short hot dynamics, ligands placed anew and hops of anions. Only forms in which every ligand is whole and bonded to the reacting atom, and no other metal atom has moved by over 1.6 Å, were counted. Those counts include a deeper search, from new starts and with more moves of anions, for the surface with 2 Cl on its Hf atom and 2 F fewer, the surface with 3 Cl on its Hf atom and 3 F fewer and the surface without its Hf atom and 4 F. The vacancy was also searched without the limit on moves, which gained 0.1 eV at most. Molecules' shapes and spins were searched with the learned potential OrbMol-v2. DFT relaxed the lowest one or few of each, and its own lowest is given. A lower form may exist.", "crystal": "The bulk crystal is HfF₄ in the space group C2/c, relaxed in r²SCAN+rVV10, with a 3×3×4 mesh of k-points."}, "known_errors": ["This sort missed our check against the temperatures at which chlorosilanes and TiCl₄ begin to etch fluoride powders, which tests only an order. Over 17 cases, the energy of an atom's whole removal from one flat face in r²SCAN+rVV10 put 28 of 38 like pairs (74%) in the measured order, where the mark was 75% and chance gives 50%. Those cases rest on seven slabs, and no other ligand or sort of surface was tested.", "A search with twice the effort and another seed led DFT to a form of one of the changed surfaces over 0.1 eV lower in 11 of 46 repeated cases (by up to 1.33 eV). Those repeats were made without any deeper search. On halides, slabs with 1.5 to 2.1 times the atoms changed 12 cases' energies by 0.076 eV on average (2.1% of their mean size), and by at most 0.22. VASP, on the same structures and where it found the same total moments, changed 26 cases' energies by 0.035 eV on average (1.3% of their mean size), and by at most 0.18. A finer k-mesh changed 24 cases' energies by 0.007 eV on average (0.2% of their mean size), and by at most 0.08.", "With two or more ligands on the atom, one search alone can miss a far lower form. ", "Molecules and crystals passed our check of the changes between like cases, against measured or tabulated enthalpies, which include the vibrations that these energies lack. r²SCAN+rVV10's mean errors, with their shares of the enthalpies' mean size, were 0.17 eV (5%) for 19 sublimations of halides, 0.10 eV (9%) for 13 gaseous dimers and adducts, 0.31 eV (33%) for 9 gas reactions that each exchange two to four F for Cl (half of it from InF₃ alone) and 0.33 eV (35%) for 4 reactions that form gaseous acetylacetonates. In the first two groups its values mostly lie above the enthalpies. On r²SCAN+rVV10's structures the four shares were 4, 8, 50 and 52% in HSE06-D3(BJ); 11, 10, 39 and 46% in rev-vdW-DF2; 43, 42, 41 and 53% in RPBE; 4, 5, 35 and 24% in ωB97M-V.", "Energies are electronic ones, extrapolated to no smearing, with no zero-point, thermal or entropy terms and no spin–orbit coupling. They hold for this slab and coverage, and the slab's size wasn't varied for this case.", "These are differences between minima. No barrier was calculated, nor any decomposition of the ligands, and each gas is the one written molecule, though some would condense or form larger ones."], "values": [{"quantity": "energy to take up the last ligand from its acid", "definition": "[the surface with 2 Cl on its Hf atom and 2 F fewer] + HCl → [the surface with 3 Cl on its Hf atom and 3 F fewer] + HF", "eV": {"r²SCAN+rVV10": 0.6, "HSE06-D3(BJ)": 0.49, "rev-vdW-DF2": 0.59, "RPBE": 0.8, "ωB97M-V": 0.58}, "agreement": "The 4 methods with dispersion agree on the sign, and span 0.11 eV, or 18% of r²SCAN+rVV10's value. RPBE, without dispersion, has the same sign as r²SCAN+rVV10."}, {"quantity": "energy for the atom to leave with its ligands", "definition": "[the surface with 3 Cl on its Hf atom and 3 F fewer] → [the surface without its Hf atom and 4 F] + HfFCl₃", "eV": {"r²SCAN+rVV10": 3.01, "HSE06-D3(BJ)": 2.7, "rev-vdW-DF2": 2.08, "RPBE": -0.3, "ωB97M-V": 3.12}, "agreement": "The 4 methods with dispersion agree on the sign, and span 1.04 eV, or 35% of r²SCAN+rVV10's value. RPBE, without dispersion, has the opposite sign to r²SCAN+rVV10."}, {"quantity": "energy for the atom to leave as its plain halide", "definition": "[the starting surface] → [the surface without its Hf atom and 4 F] + HfF₄", "eV": {"r²SCAN+rVV10": 3.65, "HSE06-D3(BJ)": 3.23, "rev-vdW-DF2": 2.69, "RPBE": 0.81, "ωB97M-V": 3.69}, "agreement": "The 4 methods with dispersion agree on the sign, and span 1.00 eV, or 27% of r²SCAN+rVV10's value. RPBE, without dispersion, has the same sign as r²SCAN+rVV10."}, {"quantity": "energy of the whole removal from this site", "definition": "[the starting surface] + 3 HCl → [the surface without its Hf atom and 4 F] + HfFCl₃ + 3 HF", "eV": {"r²SCAN+rVV10": 4.21, "HSE06-D3(BJ)": 3.6, "rev-vdW-DF2": 3.32, "RPBE": 1.47, "ωB97M-V": 4.24}, "agreement": "The 4 methods with dispersion agree on the sign, and span 0.92 eV, or 22% of r²SCAN+rVV10's value. RPBE, without dispersion, has the same sign as r²SCAN+rVV10."}, {"quantity": "energy of the whole removal from the bulk crystal", "definition": "[one Hf atom's share of the bulk crystal] + 3 HCl → HfFCl₃ + 3 HF", "eV": {"r²SCAN+rVV10": 3.29, "HSE06-D3(BJ)": 2.75, "rev-vdW-DF2": 2.61, "RPBE": 1.14, "ωB97M-V": 3.33}, "agreement": "The 4 methods with dispersion agree on the sign, and span 0.72 eV, or 22% of r²SCAN+rVV10's value. RPBE, without dispersion, has the same sign as r²SCAN+rVV10."}, {"quantity": "energy to take up the last ligand from another reagent", "definition": "[the surface with 2 Cl on its Hf atom and 2 F fewer] + SiCl₄ → [the surface with 3 Cl on its Hf atom and 3 F fewer] + SiFCl₃", "eV": {"r²SCAN+rVV10": 0.06, "HSE06-D3(BJ)": 0.06, "rev-vdW-DF2": 0.11, "RPBE": 0.34, "ωB97M-V": 0.06}, "agreement": "The 4 methods with dispersion agree on the sign, and span 0.05 eV. RPBE, without dispersion, has the same sign as r²SCAN+rVV10."}, {"quantity": "energy of the whole removal from this site by that reagent", "definition": "[the starting surface] + 3 SiCl₄ → [the surface without its Hf atom and 4 F] + HfFCl₃ + 3 SiFCl₃", "eV": {"r²SCAN+rVV10": 2.58, "HSE06-D3(BJ)": 2.3, "rev-vdW-DF2": 1.88, "RPBE": 0.08, "ωB97M-V": 2.68}, "agreement": "The 4 methods with dispersion agree on the sign, and span 0.80 eV, or 31% of r²SCAN+rVV10's value. RPBE, without dispersion, has the same sign as r²SCAN+rVV10."}], "notes": ["In the search for the surface with 2 Cl on its Hf atom and 2 F fewer, the learned potential met a form 0.12 eV below its own lowest, in which a ligand was no longer bonded to the reacting atom, and which DFT didn't calculate. That form was passed over, so the state may be metastable.", "In the search for the surface with 3 Cl on its Hf atom and 3 F fewer, the learned potential met a form 0.23 eV below its own lowest, in which a ligand was no longer bonded to the reacting atom, and which DFT didn't calculate. That form was passed over, so the state may be metastable."], "states": {"about": "All of these are r²SCAN+rVV10's, unless a key names another method. An atom's number is its place in the cell, and a bonded neighbour is any atom within about 1.3 times the sum of the covalent radii. A slab's gap and edges are those of the whole thin slab at its k-points, surface states and underside included, so they aren't the material's own. Where a molecule has no bound empty level, its LUMO is a state of its box. The dipole is the whole cell's, and is positive where its positive end is on top. Numbers differ from state to state. Positions are those of the reacting atom, its ligands and their bonded neighbours, or of the atoms around a vacancy, with the vacuum along +z.", "each": [{"state": "the starting surface", "formula": "Hf₃₂F₁₂₈", "bonded_neighbours_Å": {"Hf30": "F148 1.87, F128 2.01, F134 2.02, F117 2.02, F139 2.04, F109 2.11"}, "bonds_that_tie_it_to_the_surface_Å": {"Hf30": [2.01, 2.02, 2.02, 2.04, 2.11]}, "bader_charges_e": {"Hf30": 2.91}, "gap_eV": {"r²SCAN+rVV10": 6.05, "HSE06-D3(BJ)": 7.61}, "band_edges_from_the_vacuum_eV": {"r²SCAN+rVV10": {"highest_filled": -10.83, "lowest_empty": -4.78}, "HSE06-D3(BJ)": {"highest_filled": -11.99, "lowest_empty": -4.38}}, "dipole_e_Å": 0.0, "positions_Å": "Hf30 4.20 6.51 17.83; F109 5.38 6.00 16.17; F117 4.10 4.52 18.15; F128 5.95 7.34 18.35; F134 3.69 8.34 17.14; F139 2.76 6.08 16.46; F148 3.32 6.80 19.46"}, {"state": "the surface with 2 Cl on its Hf atom and 2 F fewer", "formula": "Hf₃₂Cl₂F₁₂₆", "other_starts_relaxed_by_dft_lie_higher_by_eV": [0.13, 0.17, 0.17, 0.26], "bonded_neighbours_Å": {"Hf30": "F133 2.11, F138 2.11, F127 2.14, F141 2.19, F144 2.22, Cl160 2.32, Cl159 2.39"}, "bonds_that_tie_it_to_the_surface_Å": {"Hf30": [2.11, 2.11, 2.14, 2.19, 2.22]}, "ligands'_bonds_to_metal_atoms_Å": ["Cl: Cl159–Hf30 2.39", "Cl: Cl160–Hf30 2.32"], "rise_from_its_starting_place_Å": 0.07, "bader_charges_e": {"Hf30": 2.75, "Cl159": -0.63, "Cl160": -0.58, "sum over the ligands": -1.21}, "gap_eV": {"r²SCAN+rVV10": 4.08, "HSE06-D3(BJ)": 5.14}, "dipole_e_Å": 0.0}, {"state": "the surface with 3 Cl on its Hf atom and 3 F fewer", "formula": "Hf₃₂Cl₃F₁₂₅", "other_starts_relaxed_by_dft_lie_higher_by_eV": [0.25, 0.34, 0.34, 0.39], "bonded_neighbours_Å": {"Hf30": "F137 2.09, F132 2.09, F143 2.16, F140 2.17, Cl160 2.32, Cl158 2.38, Cl159 2.77"}, "bonds_that_tie_it_to_the_surface_Å": {"Hf30": [2.09, 2.09, 2.16, 2.17]}, "ligands'_bonds_to_metal_atoms_Å": ["Cl: Cl158–Hf30 2.38", "Cl: Cl159–Hf21 2.43, Cl159–Hf30 2.77", "Cl: Cl160–Hf30 2.32"], "rise_from_its_starting_place_Å": 0.1, "bader_charges_e": {"Hf30": 2.71, "Cl158": -0.62, "Cl159": -0.65, "Cl160": -0.58, "sum over the ligands": -1.85}, "gap_eV": {"r²SCAN+rVV10": 4.17, "HSE06-D3(BJ)": 5.26}, "band_edges_from_the_vacuum_eV": {"r²SCAN+rVV10": {"highest_filled": -8.92, "lowest_empty": -4.75}, "HSE06-D3(BJ)": {"highest_filled": -9.59, "lowest_empty": -4.33}}, "dipole_e_Å": 0.03, "positions_Å": "Hf21 7.79 8.71 17.85; Hf30 4.15 6.48 17.93; F132 3.59 8.26 16.97; F137 2.83 5.98 16.40; F140 3.37 4.49 18.29; F143 5.35 6.11 16.17; Cl158 6.01 5.44 18.98; Cl159 5.58 8.67 18.86; Cl160 2.63 7.00 19.60"}, {"state": "HCl", "formula": "HCl", "bonded_neighbours_Å": {"H1": "Cl2 1.28"}, "bader_charges_e": {"H1": 0.29, "Cl2": -0.29}}, {"state": "HF", "formula": "HF", "bonded_neighbours_Å": {"H1": "F2 0.92"}, "bader_charges_e": {"H1": 0.72, "F2": -0.72}}, {"state": "the surface without its Hf atom and 4 F", "formula": "Hf₃₁F₁₂₄", "other_starts_relaxed_by_dft_lie_higher_by_eV": [0.05, 0.13, 0.31], "bonded_neighbours_Å": {"F136": "Hf30 1.91", "F115": "Hf24 1.88", "Hf21": "F126 1.88, F138 1.89, F108 2.01, F109 2.11, F125 2.13, F112 2.14", "Hf24": "F115 1.88, F140 1.89, F141 2.03, F116 2.07, F121 2.11, F130 2.13", "Hf29": "F143 1.86, F129 2.03, F123 2.05, F128 2.06, F127 2.06, F137 2.08", "Hf22": "F52 2.02, F50 2.03, F112 2.04, F53 2.04, F45 2.08, F118 2.08, F111 2.09", "F126": "Hf21 1.88", "Hf25": "F139 1.88, F131 1.91, F122 2.13, F141 2.14, F117 2.15, F114 2.16, F108 2.20"}, "gap_eV": {"r²SCAN+rVV10": 5.8, "HSE06-D3(BJ)": 7.39}, "dipole_e_Å": -0.1, "positions_Å": "Hf21 -1.84 -3.47 17.81; Hf22 -2.16 -6.42 15.01; Hf24 2.93 2.53 17.92; Hf25 -0.41 0.39 17.89; Hf29 2.57 10.26 16.90; F115 2.97 4.06 19.01; F126 -1.27 -4.56 19.22; F136 2.88 6.15 16.21"}, {"state": "HfFCl₃", "formula": "HfCl₃F", "bonded_neighbours_Å": {"Hf1": "F2 1.87, Cl5 2.31, Cl4 2.31, Cl3 2.31"}, "bader_charges_e": {"Hf1": 2.5, "F2": -0.67, "Cl3": -0.61, "Cl4": -0.61, "Cl5": -0.61}, "homo_lumo_gap_eV": {"r²SCAN+rVV10": 6.11, "HSE06-D3(BJ)": 7.06}, "positions_Å": "Hf1 7.57 7.34 7.49; F2 6.31 6.49 6.40; Cl3 7.07 9.59 7.59; Cl4 7.45 6.40 9.60; Cl5 9.67 7.01 6.59"}, {"state": "HfF₄", "formula": "HfF₄", "bonded_neighbours_Å": {"Hf1": "F5 1.89, F2 1.89, F4 1.89, F3 1.89"}, "bader_charges_e": {"Hf1": 2.78, "F5": -0.69}}, {"state": "SiCl₄", "formula": "SiCl₄", "bonded_neighbours_Å": {"Si1": "Cl3 2.02, Cl2 2.02, Cl5 2.02, Cl4 2.02"}, "bader_charges_e": {"Si1": 3.03, "Cl5": -0.76}}, {"state": "SiFCl₃", "formula": "SiCl₃F", "bonded_neighbours_Å": {"Si1": "F2 1.57, Cl3 2.01, Cl4 2.01, Cl5 2.01"}, "bader_charges_e": {"Si1": 3.14, "F2": -0.86, "Cl5": -0.76}}]}, "run_times": ["r²SCAN+rVV10 relaxation in our DFT code, with the learned potential PET-MAD choosing the steps, 19 runs (155 to 160 atoms): 59 to 199 s each on 16 vCPUs (AMD EPYC, Intel Xeon).", "r²SCAN+rVV10 single point in our DFT code, with a search for lower electronic states, 19 runs (155 to 160 atoms): 144 to 463 s each on 16 vCPUs (AMD EPYC, AMD EPYC 9755, Intel Xeon).", "search for low forms with the learned potential PET-MAD and D3(BJ), 7 runs (155 to 160 atoms): 1,530 to 8,925 s each on 16 vCPUs (AMD EPYC, Intel Xeon).", "search for low forms with the learned potential PET-MAD and D3(BJ), 3 runs (155 to 160 atoms): 2,916 to 3,122 s each on 32 vCPUs (AMD EPYC).", "rev-vdW-DF2 single point in our DFT code, with a search for lower electronic states, 5 runs (155 to 160 atoms): 68 to 398 s each on 16 vCPUs (AMD EPYC, Intel Xeon).", "RPBE single point in our DFT code, with a search for lower electronic states, 5 runs (155 to 160 atoms): 55 to 70 s each on 16 vCPUs (AMD EPYC).", "HSE06-D3(BJ) single point in our DFT code, with a search for lower electronic states, 2 runs (155 to 160 atoms): 26 to 29 s each on one H200.", "ωB97M-V single point in our DFT code, with a search for lower electronic states, 2 runs (155 to 160 atoms): 72 to 75 s each on one H200.", "HSE06-D3(BJ) single point in our DFT code, with a search for lower electronic states, 2 runs (160 atoms): 1,745 to 2,146 s each on 16 vCPUs (Intel Xeon).", "a run of our DFT code that needed more memory, 2 runs (160 atoms): 1,933 to 2,093 s each on 16 vCPUs (Intel Xeon).", "ωB97M-V single point in our DFT code, with a search for lower electronic states, 2 runs (160 atoms): 1,854 to 5,361 s each on 32 vCPUs (AMD EPYC, Intel Xeon).", "search for a molecule's low forms with the learned potential OrbMol-v2, 6 runs (2 to 5 atoms): 7 to 18 s each on 8 vCPUs (AMD EPYC, Intel Xeon).", "r²SCAN+rVV10 relaxation of a molecule in our DFT code, with the learned potential OrbMol-v2 choosing the steps, 6 runs (2 to 5 atoms): 12 to 21 s each on 16 vCPUs (AMD EPYC).", "r²SCAN+rVV10 single point of a molecule in our DFT code, with a search for lower electronic states, 6 runs (2 to 5 atoms): 31 to 57 s each on 8 vCPUs (AMD EPYC).", "rev-vdW-DF2 single point of a molecule in our DFT code, with a search for lower electronic states, 6 runs (2 to 5 atoms): 18 to 27 s each on 8 vCPUs (AMD EPYC).", "RPBE single point of a molecule in our DFT code, with a search for lower electronic states, 6 runs (2 to 5 atoms): 9 to 15 s each on 8 vCPUs (AMD EPYC).", "HSE06-D3(BJ) single point of a molecule in our DFT code, with a search for lower electronic states, 4 runs (2 to 5 atoms): 17 to 28 s each on 8 vCPUs (AMD EPYC).", "ωB97M-V single point of a molecule in our DFT code, with a search for lower electronic states, 4 runs (2 to 5 atoms): 60 to 99 s each on 8 vCPUs (AMD EPYC).", "HSE06-D3(BJ) single point in our DFT code, with a search for lower electronic states (155 atoms): 26 s on one H100.", "ωB97M-V single point in our DFT code, with a search for lower electronic states (155 atoms): 77 s on one H100.", "HSE06-D3(BJ) single point of a molecule in our DFT code, with a search for lower electronic states, 2 runs (5 atoms): 11 to 12 s each on one H200.", "ωB97M-V single point of a molecule in our DFT code, with a search for lower electronic states (5 atoms): 15 s on one H200.", "ωB97M-V single point of a molecule in our DFT code, with a search for lower electronic states (5 atoms): 17 s on one H100.", "r²SCAN+rVV10 single point of the bulk crystal in our DFT code, with a search for lower electronic states (30 atoms): 32 s on 16 vCPUs (AMD EPYC).", "rev-vdW-DF2 single point of the bulk crystal in our DFT code, with a search for lower electronic states (30 atoms): 13 s on 16 vCPUs (AMD EPYC).", "RPBE single point of the bulk crystal in our DFT code, with a search for lower electronic states (30 atoms): 12 s on 16 vCPUs (AMD EPYC).", "HSE06-D3(BJ) single point of the bulk crystal in our DFT code, with a search for lower electronic states (30 atoms): 26 s on one H200.", "ωB97M-V single point of the bulk crystal in our DFT code, with a search for lower electronic states (30 atoms): 43 s on one H200."]}